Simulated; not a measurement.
{"formula": "Nb", "space_group": "Cccm", "property": "relaxed structure and formation energy", "method": {"name": "r²SCAN", "program": "dft", "known_error": "On elements in our tests, it missed measured volumes by 1.5% on average. Its competing phases and elements may have used any of our builds. Put on one zero, their energies agreed within 0.13 meV per atom in nine of ten, but about one magnetic run in fifty ended in another state."}, "notes": ["A learned potential took the relaxation's first steps, and DFT finished it. No distortion of lower symmetry was looked for, except any that an order of spins or orbitals brings, so the crystal may be unstable against one.", "The hull is built from a list of measured and predicted phases of these elements, in the same method. Most of those were relaxed by a learned potential and then loosely by DFT, which in a few left the potential's cell as it was.", "In our tests the cohesive energies of 22 transition metals missed by 0.4 eV per atom on average, and a compound carries its elements' errors in proportion.", "The states at the Fermi level are averaged over about 0.1 eV.", "A label such as Nb1 counts that element's sites, in the structure's order.", "The formation energy is relative to bcc Nb."], "values": {"formation_energy_eV_per_atom": 0.146, "energy_above_hull_meV_per_atom": 146, "cohesive_energy_eV_per_atom": 6.29, "band_gap_eV": 0.0, "states_at_fermi_level_per_eV_per_atom": 0.97, "unenhanced_sommerfeld_coefficient_mJ_per_K2_per_mol_of_atoms": 2.29, "density_g_per_cm3": 8.34, "volume_Å3_per_atom": 18.49, "magnetic_order": "none", "dimensions_of_bonding": 3, "is_polar": false, "nearest_neighbours_Å": {"Nb–Nb": 2.83}, "neighbours": {"Nb1": "14 Nb (10 at 2.83 to 2.98 and 4 at 3.51 Å)", "Nb2": "14 Nb (10 at 2.83 to 2.98 and 4 at 3.51 to 3.58 Å)"}}, "measured": ["Measured on Nb (Im-3m): Sommerfeld coefficient 7.8 mJ/(K²·mol of atoms) (normal state, low-temperature specific heat).", "Measured on Nb (bcc, Im-3m): Sommerfeld coefficient 7.79 mJ/(K²·mol of atoms).", "Measured on Nb (Im-3m): Sommerfeld coefficient 7.8 mJ/(K²·mol of atoms) (normal state, critically selected value, low-temperature calorimetry).", "Measured on Nb (Im-3m): band gap 0 eV (a metal, no gap).", "Measured on Nb (phase not stated): band gap 0 eV (a metal, no gap).", "Measured on Nb (Im-3m): cohesive energy 7.57 eV per atom (tabulated as surface binding energy, taken equal to cohesive energy).", "Measured on Nb (Im-3m): cohesive energy 721.3 kJ/mol, or 7.476 eV per atom (atomization enthalpy at 298 K).", "Measured on Nb (Im-3m): cohesive energy 7.47 eV per atom (sublimation energy).", "Measured on Nb (Im-3m): density 8.57 g/cm³ (at STP).", "Measured on Nb (bc cubic, Im-3m): density 8.57 g/cm³ (293 K).", "Measured on Nb (Im-3m): volume 18.56 Å³/atom (diffraction).", "Measured on Nb (Im-3m): volume 17.98 Å³/atom (diffraction)."], "structure": {"cell": {"a": 2.934, "b": 5.191, "c": 14.567}, "sites": [["Nb", "4c", 0, 0, 0], ["Nb", "8k", 0.25, 0.25, 0.1652]], "relaxed_in": "r²SCAN", "before_relaxation": {"source": "a calculated one from the Alexandria database", "space_group": "Cccm", "cell": {"a": 2.902, "b": 5.29, "c": 14.561}, "sites": [["Nb", "4c", 0, 0, 0], ["Nb", "8k", 0.25, 0.25, 0.1646]]}}, "notes_on_the_results": {"notes": ["Another structure of this formula, a measured one (COD 9008546) in space group Im-3m, lies 146 meV per atom below the crystal. That structure has a formation energy of 0.000 eV per atom and 18.0 Å³ per atom, and is listed with 1 atom in its primitive cell. On its own mesh of k-points, that structure's gap is zero in r²SCAN.", "No lower state came from starting with parallel or opposed spins."]}, "run_times": {"relaxation_and_ground_state": ["The learned potential PET-MAD, first guess at the structure, which DFT may not use (6 atoms): 11 s on 4 vCPUs (AMD EPYC).", "r²SCAN single point, 7 runs (6 atoms): from 8 s (320 k-points, light settings) to 20 s (320 k-points, spin-polarised, light settings) on 4 vCPUs (AMD EPYC), summing to 98 s.", "r²SCAN relaxation, 2 runs (6 atoms, 7 steps): 9 s (432 k-points) and 15 s (960 k-points) on 16 vCPUs (AMD EPYC).", "r²SCAN single point with band energies (6 atoms, 507 k-points, bands at 348 k-points): 10 s on 16 vCPUs (AMD EPYC).", "Together these used 16 vCPU-minutes."]}}